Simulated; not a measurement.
{"formula": "Y4AuSeS2", "space_group": "P2/m", "property": "electric field gradients and quadrupole couplings", "method": {"name": "r²SCAN", "program": "dft", "known_error": "These runs use's own PAW data, which differ from the ground state's."}, "notes": ["The gradients are for atoms at rest. Vzz is the tensor's principal value of largest size. A coupling is the size of eQVzz/h, for the isotope's tabulated quadrupole moment Q (Stone, IAEA, INDC(NDS)-0833, 2021). A site's number counts its element's sites in the structure's order.", "Spin–orbit coupling is left out, which can move the gradients at and beside Au. In our tests it moved some heavy elements' by next to nothing, and Bi's in Bi₂Se₃ by over half.", "At Y1, Y2, Se, S1 and S2, a coarser mesh of k-points may change the gradient by up to a quarter, or by 0.04 × 10²¹ V/m² where it is small."], "caution": "Some of these results are doubtful; see the notes after them.", "values": {"sites": {"Y1": {"Vzz_1e21_V_per_m2": -3.75, "asymmetry": 0.31}, "Y2": {"Vzz_1e21_V_per_m2": 2.51, "asymmetry": 0.27}, "Au": {"Vzz_1e21_V_per_m2": 22.4, "asymmetry": 0.84, "Vzz_axis": "along b", "isotope": "197Au", "quadrupole_coupling_size_MHz": 296, "highest_NQR_line_MHz": 165}, "Se": {"Vzz_1e21_V_per_m2": 4.15, "asymmetry": 0.47}, "S1": {"Vzz_1e21_V_per_m2": 1.68, "asymmetry": 0.98, "isotope": "33S", "quadrupole_coupling_size_MHz": 2.82, "highest_NQR_line_MHz": 1.62}, "S2": {"Vzz_1e21_V_per_m2": -1.72, "asymmetry": 0.35, "isotope": "33S", "quadrupole_coupling_size_MHz": 2.88, "highest_NQR_line_MHz": 1.47}}}, "structure": {"cell": {"a": 7, "b": 3.942, "c": 7.063, "beta": 108.66}, "sites": [["Y", "2m", 0.2429, 0, 0.7376], ["Y", "2n", 0.25, 0.5, 0.2584], ["Au", "1a", 0, 0, 0], ["Se", "1e", 0.5, 0.5, 0], ["S", "1f", 0, 0.5, 0.5], ["S", "1g", 0.5, 0, 0.5]], "relaxed_in": "r²SCAN", "starting_structure": "a calculated one from the Alexandria database"}, "ground_state": {"method": "r²SCAN", "program": "dft", "energy_above_hull_meV_per_atom": 35, "magnetic_order": "none"}, "notes_on_the_results": {"notes": ["By Löwdin's projections in the DFT code, Au's d orbitals hold 9.55 electrons, and dxy + dx²−y² − (dxz + dyz)/2 − dz² is −0.01, with z along the axis of Vzz. These counts move charge from anions to cations, so they compare only between sites with like neighbours, and to about 0.03 electron. A positive imbalance makes Vzz more positive, but uneven p orbitals, which aren't counted, often outweigh it.", "The gradient at Au is less sure than the known error says. Those of linear gold(I) were 11 to 38% too small, and those of square-planar gold(III) up to 1.9 mm/s off, most of all where the measured one is near zero.", "Where the asymmetry is near 1, Vzz's sign and axis say little."]}, "run_times": {"this_property": ["r²SCAN single point with electric field gradients (8 atoms, 2,112 k-points): 83 s on 16 vCPUs (Intel Xeon).", "r²SCAN single point with electric field gradients on a coarser k-mesh as a check (8 atoms, 1,008 k-points): 3.1 min on 4 vCPUs (Intel Xeon).", "r²SCAN single point (8 atoms, 480 k-points): 12 s on 16 vCPUs (AMD EPYC).", "Together these used 38 vCPU-minutes."]}}